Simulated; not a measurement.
{"formula": "Sr4Ta2O9", "space_group": "P-3c1", "property": "band gap", "method": {"name": "HSE06, without phonons or spin–orbit coupling, but for the values that name the coupling", "program": "dft"}, "notes": ["The change that spin–orbit coupling makes to the gap is from HSE06 made self-consistent with it."], "structure": {"cell": {"a": 5.905, "c": 15.168}, "sites": [["Sr", "4d", "1/3", "2/3", 0.0286], ["Sr", "4d", "1/3", "2/3", 0.3008], ["Ta", "4c", 0, 0, 0.1487], ["O", "6f", 0.2478, 0, 0.25], ["O", "12g", 0.0437, 0.3103, 0.9079]], "relaxed_in": "r²SCAN", "starting_structure": "a calculated one from the Materials Project"}, "values": {"band_gap_eV": 5.78, "gap_type": "direct", "valence_top_at": "Γ", "conduction_bottom_at": "Γ", "least_direct_gap_eV": 5.78, "band_gap_with_spin_orbit_eV": 5.78, "least_direct_gap_with_spin_orbit_eV": 5.78}, "measured": ["Measured on Sr4Ta2O9 (cubic): band gap 4.81 eV (powder)."], "ground_state": {"method": "r²SCAN", "program": "dft", "energy_above_hull_meV_per_atom": 42, "band_gap_eV": 4.71, "band_gap_with_spin_orbit_eV": 4.71, "magnetic_order": "none"}, "notes_on_the_results": {"notes": ["The remaining notes are on the crystal's structure and ground state.", "The crystal lies 42 meV per atom above another structure of this formula, one from Alexandria in space group P2_1/c."], "on_the_method": {"known_error": "In our tests on 35 oxides of early transition metals to which it gave over 4 eV, HSE06's gap was always wider than the measured one, mostly an edge of absorption, by 1.0 eV on average."}}, "run_times": {"this_property": ["HSE06 single point with band energies (30 atoms, 36 k-points, bands at 4 k-points): 73 s on 16 vCPUs (AMD EPYC).", "HSE06 single point (30 atoms, 9 k-points): 12 s on 16 vCPUs (AMD EPYC).", "HSE06+SOC single point (30 atoms, 9 k-points): 72 s on 16 vCPUs (AMD EPYC).", "Together these used 42 vCPU-minutes."]}}